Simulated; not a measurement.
{"formula": "BaCa2Cu2Ge2", "space_group": "R-3m", "property": "band gap", "method": {"name": "HSE06, without phonons or spin–orbit coupling", "program": "dft", "known_error": "In our tests HSE06 closed several narrow gaps, of up to 0.3 eV, and an optical one of 0.75 eV. A zero can also be false where the real crystal has a lower symmetry."}, "structure": {"cell": {"a": 4.502, "c": 29.456}, "sites": [["Ba", "3a", 0, 0, 0], ["Ca", "6c", 0, 0, 0.1277], ["Cu", "6c", 0, 0, 0.4139], ["Ge", "6c", 0, 0, 0.2506]], "relaxed_in": "r²SCAN", "starting_structure": "a calculated one from the Alexandria database"}, "values": {"band_gap_eV": 0.0}, "ground_state": {"method": "r²SCAN", "program": "dft", "energy_above_hull_meV_per_atom": 60, "band_gap_eV": 0.0, "magnetic_order": "none"}, "notes_on_the_results": {"notes": ["The valence and conduction bands overlap, by at least 0.33 eV."]}, "run_times": {"this_property": ["HSE06 single point with band energies (7 atoms, 100 k-points, bands at 3 k-points): 30 s on 16 vCPUs (AMD EPYC)."]}}